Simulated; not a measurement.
{"formula": "Ag3NbSe4", "space_group": "P-43m", "property": "infrared spectrum", "method": {"name": "r²SCAN+rVV10, from the harmonic vibrations at Γ and the Born charges, with the response to a field in r²SCAN", "program": "dft", "known_error": "In our tests of r²SCAN on 200 measured infrared and Raman lines of 41 crystals, half of the frequencies were within 1.6% and nine in ten within 7%, soft ones worst, but no intensity was compared with a measurement."}, "notes": ["By symmetry, the optical modes are A1 + E, seen in Raman spectra alone; 4T2, seen in both Raman and infrared spectra; and 2T1, seen in neither.", "Only a few kinds of bond are examined in naming a mode's motion, so it may also stretch others.", "The lines are at their harmonic, transverse frequencies. Stability away from Γ wasn't calculated. Intensities are areas, averaged over directions and for a mole of the formula as it's written. A relative one has the largest as 100, and is null where symmetry forbids the line. Only the main shares of the kinetic energy are given.", "The remaining notes are on the crystal's structure and ground state.", "r²SCAN+rVV10 puts Cu's and Ag's filled d levels too high, so such a compound's gap is typically 0.6 to 1.1 eV too narrow, and can close."], "values": {"infrared_active_lines": 4, "strongest_line_cm-1": 281, "its_intensity_km_per_mol": 227, "total_intensity_km_per_mol": 257, "highest_polar_longitudinal_frequency_cm-1": 286, "lines": [{"frequency_cm-1": 36, "symmetry": "T1", "relative_intensity": null, "raman_active": false, "kinetic_energy": "Ag 73%, Se 27%"}, {"frequency_cm-1": 103, "symmetry": "T2", "relative_intensity": 3, "raman_active": true, "kinetic_energy": "Ag 87%"}, {"frequency_cm-1": 116, "symmetry": "T2", "relative_intensity": 9, "raman_active": true, "kinetic_energy": "Ag 38%, Se 36%, Nb 27%"}, {"frequency_cm-1": 166, "symmetry": "T1", "relative_intensity": null, "raman_active": false, "kinetic_energy": "Se 73%, Ag 27%", "motion": "stretches Ag–Se"}, {"frequency_cm-1": 173, "symmetry": "E", "relative_intensity": null, "raman_active": true, "kinetic_energy": "Se 100%", "motion": "stretches Ag–Se"}, {"frequency_cm-1": 182, "symmetry": "T2", "relative_intensity": 1, "raman_active": true, "kinetic_energy": "Se 70%, Ag 29%", "motion": "stretches Ag–Se"}, {"frequency_cm-1": 224, "symmetry": "A1", "relative_intensity": null, "raman_active": true, "kinetic_energy": "Se 100%", "motion": "stretches Nb–Se"}, {"frequency_cm-1": 281, "symmetry": "T2", "relative_intensity": 100, "raman_active": true, "kinetic_energy": "Nb 59%, Se 38%", "motion": "stretches Nb–Se"}]}, "structure": {"cell": {"a": 6.126}, "sites": [["Ag", "3c", 0, 0.5, 0.5], ["Nb", "1b", 0.5, 0.5, 0.5], ["Se", "4e", 0.2658, 0.2658, 0.2658]], "relaxed_in": "r²SCAN+rVV10", "starting_structure": "a calculated one, made by putting other elements into a structure from the Materials Project or the Crystallography Open Database and relaxing it with the learned potential PET-OMat"}, "ground_state": {"method": "r²SCAN+rVV10", "program": "dft", "energy_above_hull_meV_per_atom": 23, "magnetic_order": "none"}, "notes_on_the_results": {"notes": ["The Born charges, as means over directions and each element's atoms, are 0.42 for Ag, 1.70 for Nb and −0.74 for Se. A line's dipole needn't follow from the mean Born charges, since their principal values run from −1.72 to −0.25 for Se. A flat surface's strongest phonon polariton, at which the permittivity is −1, lies at 286 cm⁻¹."]}, "run_times": {"this_property": ["r²SCAN+rVV10 finite-difference Γ-point phonons with their ground state (8 atoms, 5×5×5 k-mesh): 29 s on 16 vCPUs (AMD EPYC).", "r²SCAN DFPT permittivity and Born charges with their ground state (8 atoms, 5×5×5 k-mesh, further k-points of its own for the field's response): 16 s on 16 vCPUs (AMD EPYC).", "Together these used 12 vCPU-minutes."]}}